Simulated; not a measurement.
{"formula": "Mn2CrO4", "space_group": "P-1", "property": "Bader charges", "method": {"name": "r²SCAN+U (U = 1.7 eV on Mn and 1 eV on Cr), with Bader's analysis of the density", "program": "our DFT code", "known_error": "In our tests on over 100 crystals, our DFT code's and VASP's mean charges of an element differed by 0.01 e in the median, and by about 0.3 e at most, in perchlorates, where our DFT code's match a calculation with all the electrons."}, "notes": ["Sites are numbered by element in the order of the structure's list, and are given only where an element's atoms differ by 0.05 e or more.", "A Bader charge is not an oxidation state: in a salt it's usually smaller, and in an alloy it also counts how the atoms share the space.", "Our own script averages the atoms' charges, and gives any maximum of the density on a bond between two like atoms of a non-metal or metalloid to those atoms.", "The remaining notes are on the crystal's structure and ground state.", "In our tests on oxides, the gap in r²SCAN with a U missed measured ones by 0.5 eV on average, and was about as often too wide as too narrow.", "r²SCAN+U can choose the wrong magnetic order, or give one to a crystal that really has none."], "structure": {"cell": {"a": 5.924, "b": 5.931, "c": 10.344, "alpha": 76.05, "beta": 75.25, "gamma": 61.91}, "sites": [["Mn", "1a", 0, 0, 0], ["Mn", "1b", 0, 0, 0.5], ["Mn", "2i", 0.0625, 0.567, 0.3097], ["Mn", "2i", 0.2686, 0.7326, 0.7498], ["Mn", "2i", 0.4235, 0.9455, 0.1903], ["Cr", "1c", 0, 0.5, 0], ["Cr", "1e", 0.5, 0.5, 0], ["Cr", "1f", 0.5, 0, 0.5], ["Cr", "1h", 0.5, 0.5, 0.5], ["O", "2i", 0.0775, 0.1573, 0.1183], ["O", "2i", 0.1341, 0.6492, 0.102], ["O", "2i", 0.1463, 0.0996, 0.6103], ["O", "2i", 0.1634, 0.6228, 0.6267], ["O", "2i", 0.354, 0.3842, 0.8919], ["O", "2i", 0.361, 0.8572, 0.3974], ["O", "2i", 0.3861, 0.8307, 0.8725], ["O", "2i", 0.4022, 0.3447, 0.3847]], "relaxed_in": "r²SCAN+U (U = 1.7 eV on Mn and 1 eV on Cr)", "starting_structure": "a calculated one from the Materials Project"}, "values": {"mean_charges_e": {"Mn": 1.66, "Cr": 1.86, "O": -1.29}, "charges_of_unlike_sites_e": {"Mn1": 1.8, "Mn2": 1.81, "Mn3": 1.52, "Mn4": 1.81, "Mn5": 1.51}, "mean_basin_volumes_Å3": {"Mn": 9.9, "Cr": 7.7, "O": 12.3}}, "ground_state": {"method": "r²SCAN+U", "program": "our DFT code", "energy_above_hull_meV_per_atom": 12, "magnetic_order": "ferrimagnetic"}, "notes_on_the_results": {"notes": ["The remaining notes are on the crystal's structure and ground state.", "Its opposed Mn and Cr moments are equal, as in an antiferromagnet, and it counts as ferrimagnetic only because no symmetry relates their sites."]}, "run_times": {"this_property": ["Our DFT code, r²SCAN+U single point with Bader charges (28 atoms, 140 k-points, spin-polarised): 88 s on 16 vCPUs (AMD EPYC)."]}}